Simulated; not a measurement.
{"formula": "La5Ru2Ag", "space_group": "I4/mcm", "property": "optical response and colour of a metal", "method": {"name": "r²SCAN", "program": "dft", "known_error": "In our tests on 21 metals, its reflectance near 633 nm missed the measured one by 4 percentage points in the median, but by 19 to 28 in copper, TiN and AuAl₂, and in an earlier test by 38 in VN."}, "notes": ["The spectrum is that of independent particles, without local fields or spin–orbit coupling. The free electrons' damping isn't calculated, but taken as 0.1 eV. The transitions between bands are smeared by 0.1 eV, and their lifetimes, which would smooth peaks and dips, are left out.", "A reflectance is a flat surface's at normal incidence, and the colour is that of its mirror reflection in daylight. They and ε are means over polarisations. The film is free-standing and has that mean ε, and the sunlight is AM1.5G. The sphere is far smaller than the wavelength, and a value for a range is a mean over photon energy. The dip is the lowest clear local minimum from 390 to 750 nm, and its place is only rough.", "r²SCAN misplaces the f levels of La, so the transitions from or to them are unreliable.", "The lowest plasmon is taken as the first energy at which ε₁ rises through zero with an ε₂ under 2, or under 5 if that zero is sharp. The strongest peak of energy loss can lie far higher. Over 8 eV ε₁ often grazes zero, so the plasmon can be many eV wide, and another zero could have counted. Its energy hasn't been tested against measurement."], "structure": {"cell": {"a": 7.957, "c": 14.247}, "sites": [["La", "4c", 0, 0, 0], ["La", "16l", 0.1625, 0.6625, 0.1299], ["Ru", "8h", 0.3566, 0.8566, 0], ["Ag", "4a", 0, 0, 0.25]], "relaxed_in": "r²SCAN", "starting_structure": "a calculated one from the Alexandria database"}, "values": {"unscreened_plasma_energy_of_free_electrons_eV": 2.59, "least_unscreened_plasma_energy_over_polarisations_eV": 2.45, "polarisation_of_plasmon_and_onset": "along c", "lowest_plasmon_eV": 10.6, "interband_onset_eV": null, "reflectance_percent": {"450 nm": 55, "550 nm": 59, "633 nm": 62, "650 nm": 62}, "permittivity_at_633_nm": {"ε1": -6.4, "ε2": 23}, "dip_in_reflectance": {"wavelength_nm": 410, "reflectance_percent": 53}, "interband_ε2": {"0.5 eV": 98, "0.75 eV": 62, "1 eV": 46, "1.25 eV": 35, "1.5 eV": 29, "2 eV": 22, "3 eV": 14, "5 eV": 5.2}, "plasmonic_quality_−ε1/ε2_at_633_nm": 0.27, "colour_CIELAB": {"L*": 82, "a*": 0, "b*": 3, "C*": 3}, "sunlight_absorbed_by_an_opaque_piece_percent": 37, "daylight_through_a_10_nm_film_percent": 21, "width_of_hyperbolic_range_eV": 0.0, "absorption_of_a_small_sphere_in_water_um2_per_um3": {"400 to 700 nm": 15, "700 to 1350 nm": 4.5}, "mean_interband_ε2_from_800_to_2500_nm": 49}, "ground_state": {"method": "r²SCAN", "program": "dft", "energy_above_hull_meV_per_atom": 19, "magnetic_order": "none"}, "notes_on_the_results": {"notes": ["The free electrons' plasma energy is 2.59 eV (2.5 across c and 2.9 along c). The plasmon is given for light polarised along c, where the crystal conducts best. With the transitions between bands, the lowest plasmon lies at 10.60 eV, where that polarisation's ε₁ rises through zero and ε₂, with the free electrons' part, is 0.63.", "For light polarised along c, the ε₂ of the transitions between bands is already over 1 at 0.3 eV, the lowest energy that is looked at, so no onset is given. A clear window, in which it stays under 1 just above the plasmon, is looked for only where the plasmon lies under 5 eV.", "At 633 nm, depending on the polarisation, it reflects 63% across c and 59% along c, a contrast of 4 points.", "The absorption of a small sphere of it in water has no strong, clear peak between 0.5 and 5 eV, but rises to 101 μm² per μm³ by 5 eV. The sphere's plasmon needs ε₁ near −3.5 and a small ε₂."]}, "run_times": {"this_property": ["r²SCAN single point with independent-particle optics (16 atoms, 147 k-points, 371 bands, k·p interpolation between the k-points): 6.2 min on 4 vCPUs (AMD EPYC)."]}}